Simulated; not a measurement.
{"formula": "SrRh2Ga2", "space_group": "Fddd", "property": "dilute substitutional solute", "of": {"solute": "Mn"}, "method": {"name": "r²SCAN supercell, relaxed in a fixed cell and corrected for its strain", "program": "dft", "known_error": "In pure non-magnetic metals, plain r²SCAN missed 22 measured heats of solution by 0.13 eV on average and up to 0.5, 32 changes of volume by 0.6 Å³ and up to 3.8, with transition metals' the worst, and 18 bindings with a vacancy by 0.07 eV and up to 0.2, and all three heats at saturation were 0.3 to 0.7 eV too high; no compound was checked."}, "notes": ["One atom of Mn took the place of one of Ga or Rh or Sr in a supercell of 60 atoms that repeats every 10.5 Å, and the atoms were relaxed in the fixed cell. Each of three unlike sites was calculated."], "caution": "Some of these results are doubtful; see the notes after them.", "values": {"replaces": "Ga", "heat_of_solution_from_its_element_eV": 0.37, "chemical_potential_of_the_replaced_atom_for_that_heat_from_its_element_eV": -1.39, "heat_of_solution_at_saturation_eV": 1.0, "change_of_volume_Å3_per_solute_atom": 1.3, "solute_moment_μB": 3.9}, "structure": {"origin_choice": 2, "cell": {"a": 5.785, "b": 10.507, "c": 13.393}, "sites": [["Sr", "8a", 0.125, 0.125, 0.125], ["Rh", "16g", 0.125, 0.125, 0.5082], ["Ga", "16f", 0.125, 0.4448, 0.125]], "relaxed_in": "r²SCAN", "starting_structure": "a calculated one from the Materials Project"}, "ground_state": {"method": "r²SCAN", "program": "dft", "energy_above_hull_meV_per_atom": 0, "magnetic_order": "none"}, "notes_on_the_results": {"notes": ["Its heat of solution on Ga is 0.37 eV, counted from antiferromagnetic δ-Mn (space group Im-3m, lower in r²SCAN than its usual form). That is for the growth of the host that favours the solute most, with a chemical potential, counted from the element at 0 K, of −1.39 eV for Ga, in equilibrium with solid SrRh₃Ga₂ from OQMD and solid SrRhGa from OQMD. The heat would be 0.91 eV on Rh and 1.94 eV on Sr, in the growth that favours each. So those differences needn't be site preferences. The Mn prefers the site of Ga to that of Rh by 1.20 eV where the host is grown poorest in Ga, the site of Rh to that of Ga by 0.12 eV where it is poorest in Rh, and the site of Rh to that of Ga by 0.14 eV where it is poorest in Sr. At saturation the heat on Ga is 1.00 eV, with chemical potentials, counted from the elements at 0 K, of −0.19 eV for Mn and −0.96 eV for Ga, in equilibrium with solid SrRhGa from OQMD and solid Rh₂MnGa from the Materials Project. That heat depends on how stable solid SrRhGa really is, for which only a predicted structure was used. The higher the heat at saturation, the less dissolves.", "With the Mn on Ga, relaxing moves the nearest atoms: 4 Rh by 0.03 Å outwards on average. The Mn ends 0.11 Å off the site, and as nearest neighbours has 4 Rh at 2.46 to 2.53 Å. By the cell's stress and the host's bulk modulus, each atom of Mn would swell the crystal by 1.3 Å³, or 6% of a mean atom's volume. The Mn has a moment of 3.91 μB. A real solute's may fluctuate or be screened, which this calculation can't show, and its size and heat depend on it. The cell has a net moment of 4.33 μB, along the solute's.", "On Rh the Mn would change the volume by +2.6 Å³, has a moment of 3.61 μB, and has 4 Ga at 2.48 to 2.55 Å and 3 Rh at 2.95 Å. On Sr it would change the volume by −7.3 Å³, ends 0.71 Å off the site, has a moment of 4.47 μB, and has 4 Rh at 2.76 to 3.19 Å and 2 Ga at 2.87 Å.", "No site between the atoms was calculated. Each cell was relaxed again after the Mn had been pushed 0.3 Å off its place, so that no symmetry could hold it. That lowered the cell's energy by 0.07 eV for the lone Mn on Sr, and the results above are for that form. A lower form may still have been missed. Zero-point motion and the entropy of vibrations are left out.", "Only the neutral solute was calculated. The host's bands only touch or overlap slightly, so the real crystal may have a gap, and a charged solute may then cost less.", "The remaining notes are on the crystal's structure and ground state.", "The ground state's bands, in r²SCAN, touch or overlap only slightly, and that functional can close a real gap."]}, "run_times": {"this_property": ["Choice of a supercell: 3 s on 16 vCPUs (AMD EPYC).", "r²SCAN single point, 11 runs: from 14 s (10 atoms, 216 k-points) to 4.0 min (60 atoms, 36 k-points, spin-polarised) on 16 vCPUs (AMD EPYC), summing to 19 min.", "r²SCAN relaxation in a fixed cell, 13 runs (60 atoms, 16 k-points): from 39 s (4 steps) to 3.9 min (spin-polarised, 7 steps) on 16 vCPUs, summing to 25 min.", "Together these used 12 vCPU-hours.", "Its runs, timed or not, include those on the perfect crystal, but not any shared ones behind its elements' energies and its competing phases."]}}